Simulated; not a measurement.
{"formula": "HfAsTe", "space_group": "Immm", "property": "relaxed structure and formation energy", "method": {"name": "r²SCAN", "program": "dft", "known_error": "On compounds other than oxides and halides in our tests, it missed measured formation enthalpies by 0.06 eV per atom and volumes by 1.6% on average. Its competing phases and elements may have used any of our builds. Put on one zero, their energies agreed within 0.13 meV per atom in nine of ten, but about one magnetic run in fifty ended in another state."}, "notes": ["A learned potential took the relaxation's first steps, and DFT finished it. No distortion of lower symmetry was looked for, except any that an order of spins or orbitals brings, so the crystal may be unstable against one.", "The values with spin–orbit coupling rest on a further run, with no atom moved. All the others leave it out.", "The hull is built from a list of measured and predicted phases of these elements, in the same method. Most of those were relaxed by a learned potential and then loosely by DFT, which in a few left the potential's cell as it was.", "In our tests the cohesive energies of 22 transition metals missed by 0.4 eV per atom on average, and a compound carries its elements' errors in proportion.", "The states at the Fermi level are averaged over about 0.1 eV.", "Our list of phases has no other structure of this formula, so none was compared."], "structure": {"cell": {"a": 3.723, "b": 5.409, "c": 13.408}, "sites": [["Hf", "4i", 0, 0, 0.3805], ["As", "4g", 0, 0.2425, 0], ["Te", "4j", 0.5, 0, 0.2098]], "relaxed_in": "r²SCAN", "before_relaxation": {"source": "a calculated one, made by putting other elements into a structure from the Materials Project or the Crystallography Open Database and relaxing it with the learned potential PET-OMat", "space_group": "Immm", "cell": {"a": 3.694, "b": 5.524, "c": 13.459}, "sites": [["Hf", "4i", 0, 0, 0.379], ["As", "4g", 0, 0.2491, 0], ["Te", "4j", 0.5, 0, 0.2072]]}}, "values": {"formation_energy_eV_per_atom": -0.895, "energy_above_hull_meV_per_atom": 22, "cohesive_energy_eV_per_atom": 4.73, "band_gap_eV": 0.0, "states_at_fermi_level_per_eV_per_atom": 0.12, "unenhanced_sommerfeld_coefficient_mJ_per_K2_per_mol_of_atoms": 0.28, "density_g_per_cm3": 9.37, "volume_Å3_per_atom": 22.5, "magnetic_order": "none", "formation_energy_with_spin_orbit_eV_per_atom": -0.892, "band_gap_with_spin_orbit_eV": 0.0, "states_at_fermi_level_with_spin_orbit_per_eV_per_atom": 0.11, "dimensions_of_bonding": 3, "is_polar": false, "nearest_neighbours_Å": {"As–As": 2.62, "Hf–As": 2.82, "Hf–Te": 2.95}, "neighbours": {"Hf": "4 As at 2.82 Å, 4 Te (2 at 2.95 and 2 at 2.96 Å) and 3 Hf (1 at 3.20 and 2 at 3.72 Å)", "As": "2 As at 2.62 and 2.79 Å and 4 Hf at 2.82 Å", "Te": "4 Hf (2 at 2.95 and 2 at 2.96 Å) and 4 Te at 3.46 Å"}, "lowest_mixture_of_other_formulas": [{"formula": "HfAs2", "space_group": "Pnma", "share_of_atoms": 0.5, "formation_energy_eV_per_atom": -0.842, "structure_is_from": "the Materials Project"}, {"formula": "HfTe2", "space_group": "P-3m1", "share_of_atoms": 0.5, "formation_energy_eV_per_atom": -0.994, "structure_is_from": "the Materials Project"}], "energy_above_that_mixture_meV_per_atom": 22}, "notes_on_the_results": {"notes": ["Through its 4 As and 4 Te, Hf shares faces with 3 Hf, edges with 6 Hf, and corners with 2 Hf.", "The formation energy is relative to hcp Hf, black As (not its usual form) and trigonal Te.", "The relaxed crystal is itself among the listed phases, one built by analogy.", "No lower state came from starting with parallel spins.", "It has no gap, as the valence and conduction bands overlap, by at least 0.43 eV.", "With spin–orbit coupling it has no gap, as the valence and conduction bands overlap by at least 0.32 eV. Without it there is none, as they overlap by at least 0.43 eV. The two overlaps come from different k-points, so a change in them needn't all be the coupling's."]}, "run_times": {"relaxation_and_ground_state": ["r²SCAN single point, 4 runs (6 atoms): from 7 s (240 k-points, light settings) to 22 s (800 k-points) on 4 vCPUs, summing to 56 s.", "r²SCAN single point (6 atoms, 240 k-points, spin-polarised, light settings): 3 s on one H100 GPU.", "r²SCAN relaxation (6 atoms, 320 k-points, 9 steps): 25 s on 4 vCPUs (Intel Xeon 6975P-C).", "r²SCAN single point with band energies, 4 runs (6 atoms, 432 k-points): from 8 s (bands at 10 k-points) to 33 s (bands at 917 k-points) on 4 vCPUs, summing to 76 s.", "r²SCAN single point with density of states (6 atoms, 243 k-points, 1,944-point k-mesh for the density of states): 10 s on 4 vCPUs (Intel Xeon 6975P-C).", "r²SCAN+SOC single point with density of states (6 atoms, 243 k-points, 1,944-point k-mesh for the density of states): 62 s on 4 vCPUs (AMD EPYC 9R45).", "r²SCAN+SOC single point with band energies (6 atoms, 243 k-points, bands at 12 k-points): 20 s on 4 vCPUs (AMD EPYC).", "Together these used 17 vCPU-minutes and 3 s of an H100."]}}